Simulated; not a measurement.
{"formula": "NpAl4", "space_group": "Imma", "property": "Mössbauer parameters", "of": {"nucleus": "237Np"}, "method": {"name": "r²SCAN", "program": "dft", "known_error": "In our tests its isomer shifts missed 6 measured ones by 6 mm/s on average, of a range of 92."}, "notes": ["The parameters are for atoms at rest. They are calculated with harder PAW data than usual. Velocities are for the γ ray of 59.54 keV. The coupling is eQVzz, for the ground level's tabulated quadrupole moment Q of +3886 mb (Stone, IAEA, INDC(NDS)-0833, 2021).", "The isomer shift is against NpAl₂, from the density at the nucleus by a straight line that is fitted to the measured shifts of 6 sites. So few sites, of which only one is in a metal, make the known error itself unsure. The one of Np(VI) was missed by 16 mm/s when it was left out of the fit. We haven't compared this nucleus's calculated couplings with measured ones.", "Spin–orbit coupling is left out, which can move the gradients at and beside Np. In our tests it moved some heavy elements' by next to nothing, and Bi's in Bi₂Se₃ by over half.", "The gradients are those of the magnetic state, whose order, uneven filling of the orbitals or slight distortion can give a site a gradient or an asymmetry that the structure's symmetry forbids.", "The remaining notes are on the crystal's structure and ground state.", "A partly filled 5f shell has several states in r²SCAN, and a calculation can end in one that is up to 0.1 eV per atom above the lowest, with another gap and another ranking of the magnetic orders. In our tests, r²SCAN's volumes for metals with moments on uranium, plutonium or americium ran from 6% too small to 15% too large.", "The ground state's moments on neptunium are the spins alone, without the orbital moments that spin–orbit coupling brings. The real moments on neptunium, and their order, may be quite different, and in many such metals they vanish.", "DFT can miss strong correlation in the 5f bands of neptunium, so the real states at the Fermi level may be quite different.", "r²SCAN can give a metal moments that are too large, or that the real one lacks, and can choose the wrong order."], "caution": "The crystal's structure or ground state is in some doubt; see the notes after the results.", "structure": {"cell": {"a": 4.4, "b": 6.276, "c": 13.759}, "sites": [["Np", "4e", 0, 0.25, 0.3882], ["Al", "4a", 0, 0, 0], ["Al", "4e", 0, 0.25, 0.6136], ["Al", "8h", 0, 0.0332, 0.8017]], "relaxed_in": "r²SCAN", "starting_structure": "a calculated one from the Materials Project"}, "values": {"sites": {"Np": {"isomer_shift_mm_per_s": 8, "quadrupole_coupling_mm_per_s": null}}}, "ground_state": {"method": "r²SCAN", "program": "dft", "energy_above_hull_meV_per_atom": 0, "magnetic_order": "antiferromagnetic"}, "notes_on_the_results": {"notes": ["At Np the calculation gives a quadrupole coupling eQVzz of −8.71 mm/s, from Vzz = −4.45 towards a neighbouring Al and η = 0.11, with Vzz in 10²¹ V/m².", "No quadrupole coupling is given as a value, since the f shell may be partly filled, and this calculation can't be relied on for which of its orbitals are filled.", "No hyperfine field is given, since at Np it usually comes mostly from the 5f electrons' orbital moment, which needs spin–orbit coupling.", "The remaining notes are on the crystal's structure and ground state.", "Learned potentials relaxed some other structures of this formula and put them higher, and DFT didn't calculate them, so one may still be lower.", "Against the structure on which the magnetic orders were first compared, the lowest one's relaxation strains the crystal by up to 1.0%.", "Spin–orbit coupling takes the ground state's density of states at the Fermi level from 0.28 to 0.22 per eV per atom."]}, "run_times": {"this_property": ["r²SCAN single point with electric field gradients, with its SCF unconverged (20 atoms, 576 k-points, spin-polarised, 800 eV cutoff): 2.0 h on 32 vCPUs (AMD EPYC).", "r²SCAN single point with electric field gradients (20 atoms, 576 k-points, spin-polarised, 800 eV cutoff): 4.4 h on 32 vCPUs (AMD EPYC).", "r²SCAN single point with electric field gradients (20 atoms, 294 k-points, spin-polarised, 800 eV cutoff): 3.7 h on 16 vCPUs (AMD EPYC).", "Together these used 264 vCPU-hours."]}}